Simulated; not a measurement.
{"formula": "UNpMnFe", "space_group": "F-43m", "property": "Bader charges", "method": {"name": "r²SCAN, with Bader's analysis of the density", "program": "our DFT code", "known_error": "In our tests on over 100 crystals, our DFT code's and VASP's mean charges of an element differed by 0.01 e in the median, and by about 0.3 e at most, in perchlorates, where our DFT code's match a calculation with all the electrons."}, "notes": ["A Bader charge is not an oxidation state: in a salt it's usually smaller, and in an alloy it also counts how the atoms share the space.", "Our own script averages the atoms' charges, and gives any maximum of the density on a bond between two like atoms of a non-metal or metalloid to those atoms.", "Electrons between the atoms, as in an electride, count as an atom's unless the density has a maximum there.", "The values leave out spin–orbit coupling.", "The remaining notes are on the crystal's structure and ground state.", "A partly filled 5f shell has several states in r²SCAN, and a calculation can end in one that is up to 0.1 eV per atom above the lowest, with another gap and another ranking of the magnetic orders. In our tests, r²SCAN's volumes for metals with moments on uranium, plutonium or americium ran from 6% too small to 15% too large.", "The ground state's moments on uranium and neptunium are the spins alone, without the orbital moments that spin–orbit coupling brings. The real moments on uranium and neptunium, and their order, may be quite different, and in many such metals they vanish.", "DFT can miss strong correlation in the 5f bands of uranium and neptunium, so the real states at the Fermi level may be quite different.", "r²SCAN can give a metal moments that are too large, or that the real one lacks, and can choose the wrong order."], "structure": {"cell": {"a": 6.39}, "sites": [["U", "4a", 0, 0, 0], ["Np", "4c", 0.25, 0.25, 0.25], ["Mn", "4d", 0.75, 0.75, 0.75], ["Fe", "4b", 0.5, 0.5, 0.5]], "relaxed_in": "r²SCAN", "starting_structure": "a calculated one from the Alexandria database"}, "values": {"mean_charges_e": {"U": 0.23, "Np": 0.14, "Mn": -0.05, "Fe": -0.32}, "mean_basin_volumes_Å3": {"U": 19.6, "Np": 19.1, "Mn": 13.0, "Fe": 13.5}}, "ground_state": {"method": "r²SCAN", "program": "our DFT code", "energy_above_hull_meV_per_atom": 0, "magnetic_order": "ferrimagnetic"}, "run_times": {"this_property": ["Our DFT code, r²SCAN single point with Bader charges (4 atoms, 15×15×15 k-mesh, spin-polarised): 3.0 min on 4 vCPUs (Intel Xeon)."]}}